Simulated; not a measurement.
{"formula": "C14H15ClN2O", "space_group": "P-1", "property": "refractive index and optical absorption", "method": {"name": "r²SCAN+rVV10 by independent particles, moved to HSE06's gap, without excitons, local fields, phonons or spin–orbit coupling", "program": "dft", "known_error": "In our tests on three crystals of molecules or rare-gas atoms the refractive index was 6 to 9% too high, partly because their relaxed cells are denser than the measured ones."}, "notes": ["Local fields, which are strong in a molecule or a molecular ion, would lower the index most along its bonds, and can halve the birefringence, though they hardly changed a carbonate's.", "The onsets rest on HSE06's gap, which is too narrow in such crystals, and leave out excitons, which lower a real edge and so take back much of that error, or reverse it. In our two tests, that gap lay 0.3 and 0.4 eV above the measured edge of absorption.", "Coordinates of k are in the reciprocal axes of the conventional cell.", "The remaining notes are on the crystal's structure and ground state.", "In a crystal of molecules, the gap in r²SCAN+rVV10 was typically 35 to 45% narrower than by G₀W₀ in our tests."], "caution": "Some of these results are doubtful; see the notes after them.", "values": {"refractive_index_at_long_wavelengths": 1.9, "electronic_permittivity": 3.61, "refractive_index_at_589_nm": 2.02, "refractive_index_at_589_nm_by_polarisation": {"at 15° from a": 1.59, "at 18° from b": 2.18, "at 28° from c": 2.23}, "birefringence_at_long_wavelengths": 0.527, "birefringence_at_589_nm": 0.643, "abbe_number": 6.7, "onset_of_direct_absorption_at_1_per_μm_eV": 2.89, "onset_above_band_gap_eV": 0.03, "onset_of_direct_absorption_at_10_per_μm_eV": 2.9, "direct_absorption_at_589_nm_per_μm": 0, "efficiency_of_an_ideal_solar_cell_0.5_μm_thick_by_direct_absorption_percent": 4.8}, "structure": {"cell": {"a": 6.884, "b": 9.639, "c": 10.243, "alpha": 97.98, "beta": 100.22, "gamma": 112.97}, "sites": [["C", "2i", 0.0434, 0.1996, 0.0772], ["C", "2i", 0.087, 0.3465, 0.0507], ["C", "2i", 0.0809, 0.1827, 0.2091], ["C", "2i", 0.157, 0.4735, 0.1559], ["C", "2i", 0.1559, 0.3112, 0.3199], ["C", "2i", 0.1858, 0.4564, 0.2911], ["C", "2i", 0.2004, 0.3002, 0.4597], ["C", "2i", 0.2568, 0.4354, 0.5646], ["C", "2i", 0.2764, 0.5754, 0.5269], ["C", "2i", 0.2956, 0.4359, 0.7046], ["C", "2i", 0.333, 0.7102, 0.6265], ["C", "2i", 0.3524, 0.5685, 0.8013], ["C", "2i", 0.3719, 0.7063, 0.7618], ["C", "2i", 0.4115, 0.1382, 0.8805], ["H", "2i", -0.0197, 0.1009, -0.0083], ["H", "2i", 0.0639, 0.357, 0.9457], ["H", "2i", 0.0509, 0.0692, 0.228], ["H", "2i", 0.1907, 0.588, 0.1386], ["H", "2i", 0.1713, 0.0774, 0.4188], ["H", "2i", 0.2309, 0.1608, 0.589], ["H", "2i", 0.2467, 0.6823, 0.3684], ["H", "2i", 0.2801, 0.3304, 0.7364], ["H", "2i", 0.3472, 0.8156, 0.5945], ["H", "2i", 0.3291, 0.2089, 0.9119], ["H", "2i", 0.3833, 0.5669, 0.9084], ["H", "2i", 0.3557, 0.0352, 0.9227], ["H", "2i", 0.4174, 0.811, 0.8382], ["H", "2i", 0.4123, 0.7962, 0.0766], ["H", "2i", 0.488, 0.0914, 0.7113], ["O", "2i", 0.3594, 0.0976, 0.7361], ["N", "2i", 0.1915, 0.1698, 0.4908], ["N", "2i", 0.2442, 0.5817, 0.3936], ["Cl", "2i", 0.1995, 0.8717, 0.3024]], "relaxed_in": "r²SCAN+rVV10", "starting_structure": "a measured one from the Crystallography Open Database"}, "ground_state": {"method": "r²SCAN+rVV10", "program": "dft", "energy_above_hull_meV_per_atom": 148, "magnetic_order": "none"}, "notes_on_the_results": {"notes": ["Every transition is moved up by 0.60 eV, which makes the least direct gap 2.89 eV, as in HSE06. The band gap in HSE06 is 2.86 eV, and without phonons nothing is absorbed between the two.", "The transition across r²SCAN+rVV10's least direct gap, at the zone-boundary point k = (0, 0.5, −0.5), is weak: its Kane energy 2|p|²/m is 0.50 eV, as a mean over polarisations. The first transition at that point whose mean Kane energy is 1 eV or more lies 1.44 eV higher. But absorption is strong just above that gap, so the transition across the least direct gap doesn't describe the edge.", "Some polarisation reaches 1 per μm at 2.89 eV, but from 3.52 to 3.81 eV none does, and only at 3.93 eV do they all. The first polarisation lies at 15° from b and the last nearly perpendicular to the bc plane, 83° apart. In between, the strongest absorption falls back to 0.00 per μm, at 3.60 eV.", "Up to 10 eV, the mean ε₂, smoothed by 0.1 eV, has peaks of 2.3 at 3.0 eV, 10 at 4.5 eV, 2.9 at 5.9 eV and 2.2 at 6.8 eV.", "Sunlight (AM1.5G) offers 2.7 mA/cm² above the band gap of 2.86 eV, of which a film 500 nm thick on a mirror, with no reflection at its front, absorbs 2.1. With only the radiative loss of a perfect absorber with that gap, a film's efficiency would be 4.8%.", "A weaker band lies below the main absorption, and the onset at 1 per μm may be either's.", "The remaining notes are on the crystal's structure and ground state.", "Its volume ends 8% smaller than in the measured structure from which it began. The calculation leaves out thermal and zero-point expansion."]}, "run_times": {"this_property": ["HSE06 single point with band energies (66 atoms, 18 k-points, bands at 6 k-points): 55 s on 32 vCPUs (Intel Xeon).", "r²SCAN+rVV10 single point with independent-particle optics (66 atoms, 36 k-points, 245 bands, k·p interpolation between the k-points): 52 s on 16 vCPUs (AMD EPYC).", "r²SCAN+rVV10 single point with independent-particle optics (66 atoms, 36 k-points, 1 k-point for the optics, 84 empty bands): 27 s on 16 vCPUs (AMD EPYC).", "Together these used 50 vCPU-minutes."]}}